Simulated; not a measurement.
{"formula": "La4Bi2SbAs", "space_group": "P2/m", "property": "Mössbauer parameters", "of": {"nucleus": "121Sb"}, "method": {"name": "r²SCAN+rVV10", "program": "dft", "known_error": "In our tests its isomer shifts missed 16 measured ones by 0.5 mm/s on average, and its quadrupole couplings missed 83 measured ones of various elements, three of them Sb's, by 10% in the median."}, "notes": ["The parameters are for atoms at rest. Velocities are for the γ ray of 37.13 keV. The coupling is eQVzz, for the ground level's tabulated quadrupole moment Q of −543 mb (Stone, IAEA, INDC(NDS)-0833, 2021).", "The isomer shift is against InSb, from the density at the nucleus by a straight line that is fitted to the measured shifts of 16 sites. In our tests that line put InSb itself at +0.47 mm/s, and not at zero. How well it ranks similar crystals hasn't been tested.", "Spin–orbit coupling is left out, which can move the gradients at and beside Bi and Sb. In our tests it moved some heavy elements' by next to nothing, and Bi's in Bi₂Se₃ by over half."], "values": {"sites": {"Sb": {"isomer_shift_mm_per_s": 1.06, "quadrupole_coupling_mm_per_s": 0.34, "Vzz_1e21_V_per_m2": -0.77, "asymmetry": 0.49, "Vzz_axis": "along c"}}}, "structure": {"cell": {"a": 7.947, "b": 4.581, "c": 7.96, "beta": 109.38}, "sites": [["La", "2m", 0.2539, 0, 0.7407], ["La", "2n", 0.2614, 0.5, 0.264], ["Bi", "1a", 0, 0, 0], ["Bi", "1e", 0.5, 0.5, 0], ["Sb", "1f", 0, 0.5, 0.5], ["As", "1g", 0.5, 0, 0.5]], "relaxed_in": "r²SCAN+rVV10", "starting_structure": "a calculated one from the Alexandria database"}, "ground_state": {"method": "r²SCAN+rVV10", "program": "dft", "energy_above_hull_meV_per_atom": 23, "magnetic_order": "none"}, "notes_on_the_results": {"notes": ["By Löwdin's projections, Sb's valence shell holds 1.53 s and 3.91 p electrons, of which the p orbital along the axis of Vzz holds 1.31 electrons, and the two across it 1.30 each on average. These counts move charge from anions to cations, so they compare only between sites with like neighbours, and to about 0.03 electron. In our tests an imbalance of under 0.2 electron followed the gradient poorly. In a few test crystals an s electron was worth about −19 mm/s of shift, and a p electron +1.", "The remaining notes are on the crystal's structure and ground state.", "Spin–orbit coupling takes the ground state's density of states at the Fermi level from 0.07 to 0.12 per eV per atom."]}, "run_times": {"this_property": ["r²SCAN+rVV10 single point with electric field gradients, 2 runs (8 atoms): 26 s (686 k-points) and 37 s (1,458 k-points) on 16 vCPUs (AMD EPYC).", "r²SCAN+rVV10 single point (8 atoms, 336 k-points): 22 s on 16 vCPUs (AMD EPYC).", "Together these used 23 vCPU-minutes."]}}